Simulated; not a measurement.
{"formula": "LiCoO2", "space_group": "R-3m", "property": "relaxed structure and ground state", "method": {"name": "r²SCAN", "program": "dft", "in_general": "The crystal is relaxed with density functional theory in a plane-wave PAW code, using r²SCAN, a meta-GGA functional, with spin. DFT starts from a learned potential's guess (PET-MAD or PET-OMat) where that lies near the starting structure, and from the starting structure too where the guess goes far. A few collinear magnetic orders are tried wherever a moment survives, and the relaxation keeps the starting symmetry unless such an order lowers it. All this is at 0 K, for perfectly ordered crystals, without zero-point energy, spin–orbit coupling, a Hubbard U or long-range dispersion forces."}, "values": {"volume_Å3_per_atom": 7.94, "density_g_per_cm3": 5.12, "formation_energy_eV_per_atom": -1.751, "cohesive_energy_eV_per_atom": 4.75, "band_gap_eV": 1.91, "least_direct_gap_eV": 1.95, "magnetic_order": "none"}, "structure": {"cell": {"a": 2.809, "c": 13.944}, "sites": [["Li", "3a", 0, 0, 0], ["Co", "3b", 0, 0, 0.5], ["O", "6c", 0, 0, 0.2396]], "relaxed_in": "r²SCAN", "starting_structure": "a measured one from the Crystallography Open Database", "before_relaxation": {"space_group": "R-3m", "cell": {"a": 2.815, "c": 14.052}, "sites": [["Li", "3a", 0, 0, 0], ["Co", "3b", 0, 0, 0.5], ["O", "6c", 0, 0, 0.2397]]}}, "measured": ["Measured at 298 K: a = 2.815 Å and c = 14.052 Å (Lin et al., Crystal Growth & Design, 2012; COD 4505482). The relaxed volume is 1.2% smaller. In the measured cell, the relaxed fractional coordinates put every atom within 0.01 Å of its measured place."], "notes_on_the_results": {"notes": ["Relaxed LiCoO₂: space group R-3m, 4 atoms in the primitive cell, 7.94 Å³ per atom, 5.12 g/cm³", "Neighbours: Li has 6 O at 2.08 Å [LiO₆ octahedron, angles 85 to 95°]. Co has 6 O at 1.91 Å [CoO₆ octahedron, angles 86 to 94°]. O has 3 Co at 1.91 Å and 3 Li at 2.08 Å. The shortest Li–Li distance is 2.81 Å, Co–Co 2.81 Å and Li–Co 2.83 Å.", "Formation energy: −1.751 eV per atom, from bcc Li (space group Im-3m), ferromagnetic fcc Co (space group Fm-3m, lower in r²SCAN than its usual form) and O₂ molecules.", "Magnetism: no moments. No lower state came from starting with parallel or opposed spins.", "Band gap (r²SCAN): 1.91 eV, indirect, from a point near k = (0.19, 0, 1.33) to a point near k = (0.27, 0, 1.13). At their nearest, the two edges' k-points lie 0.22 Å⁻¹ apart. The least direct gap is 1.95 eV, at a point near k = (0.24, 0, 1.14). Here k is in the reciprocal axes of the conventional cell."]}, "run_times": {"this_calculation": ["r²SCAN single point, 8 runs: from 1 s (4 atoms, 196 k-points, light settings) to 9 s (8 atoms, 256 k-points, spin-polarised, light settings) on 4 vCPUs (Intel Xeon), summing to 39 s.", "r²SCAN relaxation (4 atoms, 256 k-points, 5 steps): 4 s on 4 vCPUs (Intel Xeon).", "r²SCAN single point with band energies, 2 runs (4 atoms, 256 k-points): 2 s (bands at 182 k-points) and 2 s (bands at 25 k-points) on 4 vCPUs (Intel Xeon).", "Together these used 3.1 vCPU-minutes."]}}